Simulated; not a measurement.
{"formula": "La2PdPt3Ge4", "space_group": "P-4m2", "property": "electric field gradients and quadrupole couplings", "method": {"name": "r²SCAN", "program": "our DFT code", "known_error": "In our tests on 74 crystals, 83 quadrupole couplings of various elements lay typically 10% from the measured ones, and within 25% four times in five, though small ones can be far off."}, "notes": ["The gradients are for atoms at rest. Vzz is the tensor's principal value of largest size. A coupling is the size of eQVzz/h, for the isotope's tabulated quadrupole moment Q (Stone, IAEA, INDC(NDS)-0833, 2021). A site's number counts its element's sites in the structure's order. The gradients are calculated with harder PAW data than usual, which can change the gradients at elements other than Pt by about a tenth.", "Spin–orbit coupling is left out, which can move the gradients at and beside Pt. In our tests it moved some heavy elements' by next to nothing, and Bi's in Bi₂Se₃ by over half."], "caution": "Some of these results are doubtful; see the notes after them.", "structure": {"cell": {"a": 4.417, "c": 9.971}, "sites": [["La", "2g", 0, 0.5, 0.2548], ["Pd", "1a", 0, 0, 0], ["Pt", "1b", 0.5, 0.5, 0], ["Pt", "2g", 0, 0.5, 0.6211], ["Ge", "1c", 0.5, 0.5, 0.5], ["Ge", "1d", 0, 0, 0.5], ["Ge", "2g", 0, 0.5, 0.8719]], "relaxed_in": "r²SCAN", "starting_structure": "a calculated one from the Alexandria database"}, "values": {"sites": {"La": {"Vzz_1e21_V_per_m2": 2.86, "asymmetry": 0.54, "isotope": "139La", "quadrupole_coupling_size_MHz": 14.2, "highest_NQR_line_MHz": 2.96}, "Pd": {"Vzz_1e21_V_per_m2": 3.67, "asymmetry": 0.0, "isotope": "105Pd", "quadrupole_coupling_size_MHz": 58.5, "highest_NQR_line_MHz": 17.6}, "Ge1": {"Vzz_1e21_V_per_m2": -7.45, "asymmetry": 0.0, "isotope": "73Ge", "quadrupole_coupling_size_MHz": 35.3, "highest_NQR_line_MHz": 5.89}, "Ge2": {"Vzz_1e21_V_per_m2": -7.36, "asymmetry": 0.0, "isotope": "73Ge", "quadrupole_coupling_size_MHz": 34.9, "highest_NQR_line_MHz": 5.82}, "Ge3": {"Vzz_1e21_V_per_m2": 0.67, "asymmetry": 0.65, "isotope": "73Ge", "quadrupole_coupling_size_MHz": 3.18, "highest_NQR_line_MHz": 0.511}}}, "ground_state": {"method": "r²SCAN", "program": "our DFT code", "energy_above_hull_meV_per_atom": 0, "magnetic_order": "none"}, "notes_on_the_results": {"notes": ["At Pt1, a coarser mesh of k-points changes the gradient by 15%.", "At Pt2, a coarser mesh of k-points changes the gradient by 20%.", "By Löwdin's projections, Pt1's d orbitals hold 8.99 electrons, and dxy + dx²−y² − (dxz + dyz)/2 − dz² is −0.03, with z along the axis of Vzz; Pt2's d orbitals hold 8.92 electrons, and dxy + dx²−y² − (dxz + dyz)/2 − dz² is +0.04, with z along the axis of Vzz. These counts move charge from anions to cations, so they compare only between sites with like neighbours, and to about 0.03 electron. A positive imbalance makes Vzz more positive, but uneven p orbitals, which aren't counted, often outweigh it.", "The gradient at Pd, Pt1 and Pt2 is what is left of large parts that cancel. In our repeats of gradients over 0.3 × 10²¹ V/m² that passed our other checks, our DFT code's and VASP's sizes differed by over a quarter at 3 of 36 sites of Pd and 12 of 55 of Pt.", "At La, Pd, Ge1, Ge2 and Ge3, a coarser mesh of k-points may change the gradient by up to a quarter, or by 0.04 × 10²¹ V/m² where it is small."]}, "run_times": {"this_property": ["Our DFT code, r²SCAN single point with electric field gradients (10 atoms, 2,028 k-points, 800 eV cutoff): 1.7 min on 16 vCPUs (AMD EPYC).", "Our DFT code, r²SCAN single point with electric field gradients (10 atoms, 968 k-points, 800 eV cutoff): 3.5 min on 4 vCPUs (AMD EPYC).", "Our DFT code, r²SCAN single point (10 atoms, 486 k-points): 56 s on 4 vCPUs (AMD EPYC).", "Together these used 46 vCPU-minutes."]}}